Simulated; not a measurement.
{"formula": "Ca2Pd", "space_group": "I4/mcm", "property": "plasma frequency and Fermi velocity", "method": {"name": "r²SCAN", "program": "The DFT code and BoltzTraP2 26.3.1", "known_error": "In our tests on 28 metals, its plasma frequencies missed the measured ones by 13% in the median and were mostly too high, most of all in the magnets Fe and FeSn, at 1.7 and 2.6 times the measured."}, "notes": ["BoltzTraP2 interpolated the bands from 780 irreducible k-points. The sums over the Fermi surface are at 300 K, without spin–orbit coupling. The plasma frequency is Drude's, unscreened. All electrons are taken to have one mean free path λ, which isn't calculated. Correlations that make electrons heavier are left out."], "values": {"plasma_frequency_eV": 3.5, "rms_fermi_velocity_1e5_m_per_s": 4.62, "resistivity_times_mean_free_path_1e-16_ohm_m2": 20.7, "lowest_plasma_frequency_eV": 3.17, "highest_plasma_frequency_eV": 4.07, "resistivity_times_mean_free_path_along_best_axis_1e-16_ohm_m2": 16.4, "resistivity_times_mean_free_path_along_worst_axis_1e-16_ohm_m2": 23.9}, "structure": {"cell": {"a": 7.202, "c": 6.33}, "sites": [["Ca", "8h", 0.1808, 0.6808, 0], ["Pd", "4a", 0, 0, 0.25]], "relaxed_in": "r²SCAN", "starting_structure": "a calculated one from the Alexandria database"}, "ground_state": {"method": "r²SCAN", "program": "dft", "energy_above_hull_meV_per_atom": 33, "magnetic_order": "none"}, "notes_on_the_results": {"notes": ["The plasma frequency is 3.17 eV in the ab plane and 4.07 along c, with a root mean square of 3.50. On their own k-mesh, these sums have 0.60 states per eV and atom at the Fermi level.", "The resistivity times λ is 23.9 × 10⁻¹⁶ Ω m² in the ab plane and 16.4 along c, with a harmonic mean of 20.7."]}, "run_times": {"this_property": ["r²SCAN single point with band energies, 2 runs (6 atoms, 256 k-points): 14 s (bands at 59 k-points) and 17 s (bands at 126 k-points) on 4 vCPUs (AMD EPYC).", "r²SCAN single point with band energies, 5 runs (6 atoms, 256 k-points): from 12 s (bands at 349 k-points) to 16 s (bands at 780 k-points) on 16 vCPUs (AMD EPYC), summing to 69 s.", "BoltzTraP2, band interpolation and Boltzmann transport, 4 runs (6 atoms, 5 bands): from 7 s (59 irreducible k-points) to 10 s (780 irreducible k-points) on 4 vCPUs (AMD EPYC), summing to 31 s.", "Together these used 23 vCPU-minutes."]}}